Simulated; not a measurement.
{"formula": "Ca6PtP2", "space_group": "P-62m", "property": "plasma frequency and Fermi velocity", "method": {"name": "r²SCAN+rVV10", "program": "The DFT code and BoltzTraP2 26.3.1", "known_error": "In our tests on 28 metals, its plasma frequencies missed the measured ones by 13% in the median and were mostly too high, most of all in the magnets Fe and FeSn, at 1.7 and 2.6 times the measured."}, "notes": ["BoltzTraP2 interpolated the bands from 3420 irreducible k-points. The sums over the Fermi surface are at 300 K, without spin–orbit coupling. The plasma frequency is Drude's, unscreened. All electrons are taken to have one mean free path λ, which isn't calculated. Correlations that make electrons heavier are left out.", "These are the figures of the magnetic order that is given, and can change much with that order."], "caution": "The crystal's structure or ground state is in some doubt; see the notes after the results.", "values": {"plasma_frequency_eV": 1.69, "rms_fermi_velocity_1e5_m_per_s": 2.47, "resistivity_times_mean_free_path_1e-16_ohm_m2": 52.0, "lowest_plasma_frequency_eV": 0.85, "highest_plasma_frequency_eV": 2.66, "resistivity_times_mean_free_path_along_best_axis_1e-16_ohm_m2": 24.7, "resistivity_times_mean_free_path_along_worst_axis_1e-16_ohm_m2": 117, "spin_polarisation_of_current_percent": 11}, "structure": {"cell": {"a": 7.703, "c": 4.424}, "sites": [["Ca", "3f", 0.4137, 0, 0], ["Ca", "3g", 0.7425, 0, 0.5], ["Pt", "1a", 0, 0, 0], ["P", "2d", "1/3", "2/3", 0.5]], "relaxed_in": "r²SCAN+rVV10", "starting_structure": "a calculated one from the Alexandria database"}, "ground_state": {"method": "r²SCAN+rVV10", "program": "dft", "energy_above_hull_meV_per_atom": 70, "magnetic_order": "ferromagnetic", "kind_of_order_is_decided_in_this_method": false}, "notes_on_the_results": {"notes": ["The plasma frequency is 0.85 eV in the ab plane and 2.66 along c, with a root mean square of 1.69.", "The resistivity times λ is 117 × 10⁻¹⁶ Ω m² in the ab plane and 24.7 along c, with a harmonic mean of 52.0.", "The mean plasma frequency is 1.26 eV for the majority spin and 1.13 eV for the minority spin, which add in squares. In these sums the two spins have 0.08 and 0.37 states per eV and atom, with root-mean-square velocities of 4.33 and 1.82 × 10⁵ m/s. With one relaxation time, the current's spin polarisation is 11%, in favour of the majority spin.", "The remaining notes are on the crystal's structure and ground state.", "The magnetic order is undecided, since a rougher run with opposed spins, which are slight within the atomic spheres, ended near or below parallel spins and wasn't followed up. DFT often gives a metal weak moments that the real one lacks, so this one's may not be real."]}, "run_times": {"this_property": ["r²SCAN+rVV10 single point with band energies, 15 runs (9 atoms, 539 k-points, spin-polarised): from 17 s (bands at 42 k-points) to 61 s (bands at 855 k-points) on 16 vCPUs (AMD EPYC), summing to 8.8 min.", "BoltzTraP2, band interpolation and Boltzmann transport, 5 runs (9 atoms): from 3 s (6 bands, 42 irreducible k-points) to 21 s (8 bands, 1,281 irreducible k-points) on 4 vCPUs (AMD EPYC), summing to 36 s.", "BoltzTraP2, band interpolation and Boltzmann transport (9 atoms, 8 bands, 3,420 irreducible k-points): 68 s on 32 vCPUs (Intel Xeon).", "Together these used 3.0 vCPU-hours."]}}